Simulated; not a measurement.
{"formula": "Ni4RhPd4", "space_group": "I4/mmm", "property": "magnetic moments under pressure", "method": {"name": "r²SCAN, from cells of slightly less and more volume with the shape and atoms relaxed, at 0 K", "program": "dft", "known_error": "In our tests of r²SCAN on three strongly magnetic metals, the net moment's fall with pressure was within 12% of the measured one in two of them, but three times too small in YFe₂, and in 29 crystals whose d ln m/d ln V was 1 or more, another meta-GGA found no magnetic order in half, and typically differed by a factor of two in the rest."}, "notes": ["The remaining notes are on the crystal's structure and ground state.", "r²SCAN can give a metal moments that are too large, or that the real one lacks, and can choose the wrong order."], "caution": "The crystal's structure or ground state is in some doubt; see the notes after the results.", "values": {"log_moment_slope_with_log_volume": 0.34, "hydrostatic_bulk_modulus_GPa": 197}, "structure": {"cell": {"a": 8.003, "c": 3.675}, "sites": [["Ni", "8h", 0.3373, 0.3373, 0], ["Rh", "2a", 0, 0, 0], ["Pd", "8i", 0.3247, 0, 0]], "relaxed_in": "r²SCAN", "starting_structure": "a calculated one from the Alexandria database"}, "ground_state": {"method": "r²SCAN", "program": "dft", "energy_above_hull_meV_per_atom": 46, "magnetic_order": "ferromagnetic"}, "notes_on_the_results": {"notes": ["With 2% less and more volume (steps of 0.02 in ln V), and the shape and atoms relaxed, in the same magnetic order, the pressure changes by +4.15 and −3.72 GPa, which is a bulk modulus of 197 GPa. Each 1% of volume changes a by 0.31% and c by 0.37%.", "The integral of the spin density's size, which is 0.78 μB per atom, changes by −0.66% when squeezed and by +0.71% when stretched, so d ln m/d ln V is 0.34. The net moment changes by −0.021 and +0.026 μB per formula unit.", "The remaining notes are on the crystal's structure and ground state.", "The ground state leaves out spin–orbit coupling, which is strong on Rh, and can change or remove the moments, and with them the order and any gap."]}, "run_times": {"this_property": ["r²SCAN relaxation in a fixed cell, 7 runs (9 atoms, 1,029 k-points, spin-polarised): from 27 s (2 steps) to 63 s (3 steps) on 16 vCPUs (Intel Xeon), summing to 4.9 min."]}}